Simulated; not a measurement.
{"material": "amorphous Al₀.₇La₀.₃O₁.₅ on InGaAs₂", "family": "amorphous insulators on silicon, germanium and other cubic channels", "design": {"channel": "InGaAs2", "host": "Al", "guest": "La", "share": 0.3, "nitrogen": 0}, "what": "one periodic stack of amorphous Al₀.₇La₀.₃O₁.₅ and InGaAs₂(001), with two interfaces", "formula": "Al42Ga24In24La18As40O102", "method": "A stack is periodic, with two abrupt interfaces on InGaAs₂(001), and has no native oxide, interlayer, hydrogen or fixed charge. Both of the channel's faces end in Ga and In. The insulator has just enough extra anions to take the electrons of the faces' cut bonds. The channel is an unstrained, ordered cell of eight atoms, and not a random alloy. The insulator was melted and quenched between the faces by the learned potential PET-MAD, with every mass set to 25 u, under restraints that keep the channel whole, its back bonds free of anions, the anions apart and the film unpolarised. Then r²SCAN relaxed it for up to about eight steps at one k-point, with the channel's inner planes held, and lined up the two sides by the potentials at their atoms. The insulator's edges are medians over 6 cells of the glass alone, which PET-MAD quenched and r²SCAN relaxed. They are from PBE0 with 1/ε∞ of exact exchange, in one snapshot of PET-MAD's zero-point and 300 K vibrations. The channel's edges are HSE06's at r²SCAN's lattice, with the valence edge raised as spin–orbit coupling raises r²SCAN's. The code is our DFT code, but for the channel's lattice and spin–orbit shift and the glass's ε∞, which are VASP's.", "check_against_measurements": {"summary": "This method failed its check, against internal photoemission from one group on 12 channels and photoemission from seven groups on silicon. Between channels, a change in the insulator's conduction edge over the channel's valence edge was 0.68 eV off (root mean square), where 0.5 was allowed and predicting no change gives 0.70. A change of insulator was 0.69 eV off for electrons, against 0.64, and 0.87 for holes, against 0.92. Without silica, both were about twice as far off as predicting no change. Against internal photoemission, the conduction edges of insulators other than silica lay 0.5 eV too low on silicon, on average, and 0.5 eV too high on germanium. Barriers for holes were 0.7 eV too high on average, and Al₂O₃'s and HfO₂'s on silicon 0.9 to 2.3 eV too high. Nine of the alloy channels weren't compared, SiGe among them. The channel's gap, which the barrier for electrons subtracts, is unchecked, as are the density, the permittivity and the bonds.", "properties": {}}, "caveats": ["The potential feels no long-range field, and it sets where the ions near the interface end up, and so the interface's dipole. Melting eight pairs again in r²SCAN moved their mean barriers by up to 0.7 eV, and the standard errors leave that out.", "A stack has a gap if r²SCAN gives it over 0.3 eV at its one k-point. The others are averaged in, and the mean is unsound if they are the majority.", "By our own rule, a cell is partly crystallised if its cations' strongest Bragg peak is over half a perfect crystal's. Glassy ones have 0.15 to 0.4 of it, and some lie between.", "The hybrid's gaps of these glasses can miss those of real films by about 2 eV either way. Silica's is 9.9 eV against a measured 8.9 (Afanas'ev and Stesmans, 2000)."], "against_photoemission": "This very pair wasn't compared. In the check's Al₂O₃ on InGaAs₂, the insulator's conduction edge over the channel's valence edge is 0.27 eV below one group's measured value, and the barrier for holes is 1.33 eV above what follows from that group's gap of the insulator. This design may miss by another amount.", "this_stack": {"electron_barrier_ev": 2.743, "hole_barrier_ev": 3.221, "r2scan_gap_at_one_k_point_ev": 1.562}, "mean_of_all_stacks": {"electron_barrier_ev": 3.164, "hole_barrier_ev": 2.801, "percent_with_a_gap": 100.0}, "partly_crystallised": false, "strongest_bragg_peak_of_the_cations": 0.127, "mean_atom_of_the_channel_faces": {"bonds_to_insulator_anions": 2.125, "bonds_to_insulator_cations": 0.438, "bonds_along_the_face": 0.0, "share_with_under_four_bonds": 0.0}, "largest_force_left_ev_angstrom": 0.689, "quench_ps": 13.8, "structure_from_learned_potential": {"lattice_angstrom": [[11.782, 0.0, 0.0], [0.0, 11.782, 0.0], [0.0, 0.0, 32.342]], "sites_fractional": [["Ga", 0.9699, 0.9969, 0.4579], ["In", 0.2837, 0.2896, 0.4529], ["Ga", 0.9718, 0.4893, 0.4452], ["In", 0.252, 0.7402, 0.4457], ["Ga", 0.4731, 0.9773, 0.4485], ["In", 0.7691, 0.2892, 0.4698], ["Ga", 0.5184, 0.4987, 0.4435], ["In", 0.7551, 0.7588, 0.4692], ["As", 0.1151, 0.3759, 0.4102], ["As", 0.3854, 0.1333, 0.4089], ["As", 0.1032, 0.8764, 0.4115], ["As", 0.3906, 0.6201, 0.4039], ["As", 0.6357, 0.3648, 0.4083], ["As", 0.879, 0.1422, 0.4152], ["As", 0.6228, 0.8694, 0.413], ["As", 0.8762, 0.6418, 0.4108], ["Ga", 0.9985, 0.2464, 0.3645], ["In", 0.247, 0.9992, 0.3663], ["Ga", 0.9992, 0.7532, 0.3637], ["In", 0.2475, 0.4994, 0.362], ["Ga", 0.5052, 0.248, 0.3637], ["In", 0.7512, 0.0045, 0.3671], ["Ga", 0.5056, 0.7553, 0.3636], ["In", 0.7551, 0.5047, 0.3636], ["As", 0.1151, 0.125, 0.3187], ["As", 0.385, 0.375, 0.3187], ["As", 0.1151, 0.625, 0.3187], ["As", 0.385, 0.875, 0.3187], ["As", 0.6151, 0.125, 0.3187], ["As", 0.885, 0.375, 0.3187], ["As", 0.6151, 0.625, 0.3187], ["As", 0.885, 0.875, 0.3187], ["Ga", 0.0, 0.0, 0.2732], ["In", 0.25, 0.25, 0.2732], ["Ga", 0.0, 0.5, 0.2732], ["In", 0.25, 0.75, 0.2732], ["Ga", 0.5, 0.0, 0.2732], ["In", 0.75, 0.25, 0.2732], ["Ga", 0.5, 0.5, 0.2732], ["In", 0.75, 0.75, 0.2732], ["As", 0.1151, 0.375, 0.2277], ["As", 0.385, 0.125, 0.2277], ["As", 0.1151, 0.875, 0.2277], ["As", 0.385, 0.625, 0.2277], ["As", 0.6151, 0.375, 0.2277], ["As", 0.885, 0.125, 0.2277], ["As", 0.6151, 0.875, 0.2277], ["As", 0.885, 0.625, 0.2277], ["Ga", 0.0, 0.25, 0.1821], ["In", 0.25, 0.0, 0.1821], ["Ga", 0.0, 0.75, 0.1821], ["In", 0.25, 0.5, 0.1821], ["Ga", 0.5, 0.25, 0.1821], ["In", 0.75, 0.0, 0.1821], ["Ga", 0.5, 0.75, 0.1821], ["In", 0.75, 0.5, 0.1821], ["As", 0.1151, 0.125, 0.1366], ["As", 0.385, 0.375, 0.1366], ["As", 0.1151, 0.625, 0.1366], ["As", 0.385, 0.875, 0.1366], ["As", 0.6151, 0.125, 0.1366], ["As", 0.885, 0.375, 0.1366], ["As", 0.6151, 0.625, 0.1366], ["As", 0.885, 0.875, 0.1366], ["Ga", 0.0071, 0.0028, 0.0911], ["In", 0.2477, 0.2509, 0.0895], ["Ga", 0.0009, 0.4987, 0.0899], ["In", 0.248, 0.7505, 0.0919], ["Ga", 0.4973, 0.0068, 0.0932], ["In", 0.753, 0.2506, 0.0889], ["Ga", 0.5037, 0.4958, 0.0926], ["In", 0.7587, 0.7415, 0.0925], ["As", 0.1324, 0.3911, 0.0418], ["As", 0.3786, 0.1139, 0.0429], ["As", 0.1277, 0.8838, 0.0449], ["As", 0.3896, 0.6241, 0.0504], ["As", 0.6138, 0.3776, 0.0432], ["As", 0.9081, 0.1371, 0.0444], ["As", 0.6305, 0.8905, 0.0537], ["As", 0.8785, 0.6127, 0.0442], ["Ga", 0.0358, 0.2571, 0.9964], ["In", 0.3012, 0.9474, 0.9938], ["Ga", 0.9988, 0.7528, 0.0097], ["In", 0.2823, 0.5063, 0.9936], ["Ga", 0.4777, 0.2578, 0.0033], ["In", 0.7854, 0.986, 0.009], ["Ga", 0.518, 0.7569, 0.0169], ["In", 0.7152, 0.525, 0.9927], ["O", 0.1587, 0.012, 0.624], ["O", 0.4382, 0.9425, 0.8644], ["O", 0.4018, 0.2262, 0.7107], ["Al", 0.5503, 0.9117, 0.5406], ["O", 0.4175, 0.3974, 0.4707], ["Al", 0.3753, 0.1424, 0.6652], ["O", 0.4964, 0.643, 0.8555], ["La", 0.5732, 0.9157, 0.6441], ["O", 0.3338, 0.1546, 0.8612], ["Al", 0.6765, 0.5266, 0.739], ["Al", 0.998, 0.914, 0.7045], ["O", 0.5049, 0.7694, 0.6935], ["O", 0.583, 0.1705, 0.8589], ["Al", 0.1769, 0.6882, 0.6261], ["O", 0.2831, 0.7773, 0.6502], ["Al", 0.9454, 0.1354, 0.774], ["O", 0.0082, 0.9942, 0.9286], ["O", 0.8741, 0.5026, 0.5824], ["O", 0.2206, 0.9714, 0.5318], ["O", 0.8872, 0.4397, 0.49], ["O", 0.2357, 0.7566, 0.5092], ["O", 0.4178, 0.3476, 0.8833], ["O", 0.465, 0.6457, 0.6187], ["La", 0.8125, 0.0309, 0.551], ["O", 0.9455, 0.5526, 0.8795], ["O", 0.7677, 0.3053, 0.8884], ["O", 0.5645, 0.3983, 0.5337], ["O", 0.3034, 0.6081, 0.9393], ["O", 0.6167, 0.5844, 0.476], ["Al", 0.7215, 0.4409, 0.9045], ["Al", 0.7633, 0.0064, 0.8099], ["O", 0.7803, 0.1394, 0.6074], ["O", 0.429, 0.8354, 0.9774], ["La", 0.0484, 0.8078, 0.5315], ["O", 0.6899, 0.4953, 0.8555], ["Al", 0.1337, 0.0675, 0.9294], ["Al", 0.9651, 0.4437, 0.9252], ["O", 0.6063, 0.003, 0.5774], ["O", 0.0992, 0.8882, 0.789], ["O", 0.1832, 0.649, 0.7458], ["O", 0.1126, 0.1468, 0.7849], ["O", 0.9565, 0.5151, 0.7208], ["Al", 0.2048, 0.552, 0.7054], ["La", 0.8435, 0.1328, 0.6738], ["O", 0.7835, 0.1399, 0.7848], ["Al", 0.1495, 0.0989, 0.5284], ["O", 0.8209, 0.4962, 0.9404], ["O", 0.6151, 0.9728, 0.7957], ["O", 0.5955, 0.4566, 0.9339], ["O", 0.0492, 0.5939, 0.5281], ["O", 0.4756, 0.1778, 0.629], ["O", 0.1104, 0.4898, 0.9341], ["La", 0.6915, 0.585, 0.6323], ["La", 0.6487, 0.8041, 0.7507], ["O", 0.6677, 0.6195, 0.5631], ["La", 0.2118, 0.3169, 0.9007], ["Al", 0.1703, 0.5339, 0.5507], ["O", 0.1342, 0.4985, 0.8247], ["Al", 0.5914, 0.5447, 0.5274], ["Al", 0.4537, 0.237, 0.8473], ["La", 0.491, 0.6955, 0.9253], ["O", 0.1442, 0.1864, 0.962], ["O", 0.911, 0.4031, 0.8059], ["O", 0.9195, 0.9188, 0.6588], ["Al", 0.1016, 0.0683, 0.8312], ["O", 0.8851, 0.8864, 0.4833], ["O", 0.4957, 0.2884, 0.797], ["O", 0.6056, 0.663, 0.9833], ["O", 0.8897, 0.8486, 0.986], ["Al", 0.66, 0.356, 0.6747], ["O", 0.5957, 0.5821, 0.7795], ["Al", 0.9641, 0.6979, 0.8764], ["Al", 0.1574, 0.6359, 0.9313], ["O", 0.2514, 0.6331, 0.582], ["La", 0.9764, 0.4435, 0.6366], ["La", 0.4194, 0.4162, 0.7487], ["O", 0.7094, 0.7357, 0.8323], ["O", 0.9947, 0.7431, 0.826], ["O", 0.2166, 0.2198, 0.5055], ["Al", 0.3125, 0.0136, 0.8767], ["La", 0.7091, 0.3146, 0.8183], ["O", 0.4705, 0.991, 0.5058], ["La", 0.3873, 0.386, 0.6346], ["O", 0.8942, 0.67, 0.6527], ["O", 0.7519, 0.6435, 0.719], ["O", 0.0163, 0.3496, 0.881], ["Al", 0.407, 0.4243, 0.5253], ["O", 0.6738, 0.8393, 0.5245], ["La", 0.5576, 0.1189, 0.7428], ["Al", 0.9273, 0.8002, 0.6259], ["O", 0.8683, 0.7977, 0.8987], ["O", 0.2517, 0.2198, 0.6506], ["O", 0.2485, 0.444, 0.5183], ["Al", 0.134, 0.1559, 0.6242], ["Al", 0.9009, 0.6496, 0.7069], ["O", 0.9516, 0.2639, 0.7401], ["Al", 0.3294, 0.8852, 0.5135], ["Al", 0.2081, 0.5916, 0.7949], ["Al", 0.7334, 0.8291, 0.873], ["O", 0.5363, 0.2173, 0.9516], ["O", 0.1175, 0.1425, 0.8811], ["O", 0.8274, 0.8915, 0.7848], ["O", 0.7513, 0.9783, 0.8631], ["Al", 0.4904, 0.3516, 0.9304], ["O", 0.6705, 0.2209, 0.6954], ["O", 0.7518, 0.4075, 0.753], ["O", 0.0259, 0.2199, 0.6549], ["O", 0.3622, 0.9947, 0.6731], ["O", 0.7835, 0.0158, 0.9443], ["O", 0.0685, 0.7716, 0.6068], ["O", 0.6479, 0.9697, 0.7053], ["Al", 0.96, 0.8285, 0.7829], ["O", 0.5807, 0.3848, 0.6279], ["O", 0.3534, 0.553, 0.7928], ["O", 0.3521, 0.8813, 0.4579], ["O", 0.015, 0.0527, 0.5103], ["O", 0.9588, 0.0387, 0.7307], ["O", 0.7918, 0.4154, 0.6614], ["O", 0.1471, 0.9107, 0.6999], ["O", 0.4292, 0.8193, 0.5532], ["Al", 0.2127, 0.3154, 0.5516], ["O", 0.2176, 0.4105, 0.7237], ["Al", 0.6298, 0.6117, 0.8318], ["O", 0.1906, 0.9517, 0.8523], ["Al", 0.9043, 0.546, 0.5324], ["O", 0.1102, 0.7287, 0.8899], ["Al", 0.7484, 0.7518, 0.5615], ["O", 0.4412, 0.5724, 0.5361], ["O", 0.9566, 0.7793, 0.7301], ["Al", 0.892, 0.9076, 0.9364], ["O", 0.2543, 0.7257, 0.8212], ["O", 0.1006, 0.6952, 0.9749], ["La", 0.1475, 0.23, 0.7202], ["O", 0.2692, 0.0019, 0.9306], ["O", 0.3632, 0.3295, 0.5674], ["O", 0.9465, 0.3126, 0.9553], ["O", 0.1392, 0.4187, 0.585], ["O", 0.1342, 0.1923, 0.572], ["O", 0.3508, 0.5631, 0.6883], ["O", 0.6234, 0.8344, 0.9087], ["Al", 0.1375, 0.8094, 0.8399], ["Al", 0.9018, 0.4033, 0.7517], ["O", 0.7365, 0.1883, 0.5187], ["O", 0.6957, 0.7807, 0.615], ["O", 0.1324, 0.5791, 0.6589], ["Al", 0.404, 0.6772, 0.8163], ["Al", 0.408, 0.6876, 0.6663], ["La", 0.5974, 0.0388, 0.9096], ["Al", 0.3977, 0.6768, 0.571], ["La", 0.6019, 0.2281, 0.5777], ["Al", 0.4767, 0.9357, 0.8118], ["O", 0.3923, 0.007, 0.7754], ["O", 0.5811, 0.4623, 0.7036], ["O", 0.8404, 0.6793, 0.5205], ["O", 0.3818, 0.366, 0.9704], ["Al", 0.2353, 0.9262, 0.6558], ["O", 0.9501, 0.0757, 0.8277], ["La", 0.2717, 0.8636, 0.7524], ["O", 0.8753, 0.8388, 0.5758], ["Al", 0.0026, 0.4551, 0.8421], ["La", 0.9064, 0.1741, 0.8974], ["O", 0.4594, 0.7956, 0.7904]]}, "structure_after_r2scan": {"lattice_angstrom": [[11.782, 0.0, 0.0], [0.0, 11.782, 0.0], [0.0, 0.0, 32.342]], "sites_fractional": [["Ga", 0.9577, 0.9884, 0.4563], ["In", 0.274, 0.2844, 0.4529], ["Ga", 0.9873, 0.4925, 0.4548], ["In", 0.2377, 0.7353, 0.4417], ["Ga", 0.4606, 0.969, 0.4467], ["In", 0.7551, 0.2867, 0.4707], ["Ga", 0.5121, 0.4918, 0.4447], ["In", 0.7467, 0.7456, 0.4673], ["As", 0.1091, 0.3737, 0.4111], ["As", 0.382, 0.1315, 0.4087], ["As", 0.0932, 0.876, 0.409], ["As", 0.3873, 0.6167, 0.4044], ["As", 0.6298, 0.3618, 0.4075], ["As", 0.8722, 0.1406, 0.4158], ["As", 0.6154, 0.8636, 0.4126], ["As", 0.8805, 0.6323, 0.4126], ["Ga", 0.9947, 0.2444, 0.3651], ["In", 0.2445, 0.9975, 0.3664], ["Ga", 0.9929, 0.7468, 0.3634], ["In", 0.244, 0.4947, 0.3628], ["Ga", 0.5019, 0.2464, 0.3634], ["In", 0.7472, 0.001, 0.3678], ["Ga", 0.5016, 0.7514, 0.3632], ["In", 0.7545, 0.5023, 0.365], ["As", 0.1151, 0.125, 0.3187], ["As", 0.385, 0.375, 0.3187], ["As", 0.1151, 0.625, 0.3187], ["As", 0.385, 0.875, 0.3187], ["As", 0.6151, 0.125, 0.3187], ["As", 0.885, 0.375, 0.3187], ["As", 0.6151, 0.625, 0.3187], ["As", 0.885, 0.875, 0.3187], ["Ga", 0.0, 0.0, 0.2732], ["In", 0.25, 0.25, 0.2732], ["Ga", 0.0, 0.5, 0.2732], ["In", 0.25, 0.75, 0.2732], ["Ga", 0.5, 0.0, 0.2732], ["In", 0.75, 0.25, 0.2732], ["Ga", 0.5, 0.5, 0.2732], ["In", 0.75, 0.75, 0.2732], ["As", 0.1151, 0.375, 0.2277], ["As", 0.385, 0.125, 0.2277], ["As", 0.1151, 0.875, 0.2277], ["As", 0.385, 0.625, 0.2277], ["As", 0.6151, 0.375, 0.2277], ["As", 0.885, 0.125, 0.2277], ["As", 0.6151, 0.875, 0.2277], ["As", 0.885, 0.625, 0.2277], ["Ga", 0.0, 0.25, 0.1821], ["In", 0.25, 0.0, 0.1821], ["Ga", 0.0, 0.75, 0.1821], ["In", 0.25, 0.5, 0.1821], ["Ga", 0.5, 0.25, 0.1821], ["In", 0.75, 0.0, 0.1821], ["Ga", 0.5, 0.75, 0.1821], ["In", 0.75, 0.5, 0.1821], ["As", 0.1151, 0.125, 0.1366], ["As", 0.385, 0.375, 0.1366], ["As", 0.1151, 0.625, 0.1366], ["As", 0.385, 0.875, 0.1366], ["As", 0.6151, 0.125, 0.1366], ["As", 0.885, 0.375, 0.1366], ["As", 0.6151, 0.625, 0.1366], ["As", 0.885, 0.875, 0.1366], ["Ga", 0.0042, 0.0047, 0.0908], ["In", 0.2447, 0.2529, 0.0888], ["Ga", 0.9973, 0.5003, 0.0893], ["In", 0.2448, 0.7535, 0.0916], ["Ga", 0.4949, 0.0076, 0.0928], ["In", 0.7508, 0.2523, 0.0888], ["Ga", 0.5005, 0.4979, 0.0921], ["In", 0.7551, 0.7443, 0.0922], ["As", 0.1246, 0.3901, 0.0407], ["As", 0.3716, 0.1111, 0.0427], ["As", 0.1196, 0.8835, 0.0443], ["As", 0.3827, 0.624, 0.0498], ["As", 0.6079, 0.3759, 0.0434], ["As", 0.9038, 0.1379, 0.044], ["As", 0.6233, 0.8894, 0.0523], ["As", 0.8696, 0.6106, 0.0438], ["Ga", 0.0238, 0.2589, 0.9941], ["In", 0.2873, 0.9479, 0.9921], ["Ga", 0.988, 0.7522, 0.0096], ["In", 0.272, 0.5069, 0.993], ["Ga", 0.4691, 0.2575, 0.004], ["In", 0.7787, 0.9874, 0.009], ["Ga", 0.5077, 0.7582, 0.015], ["In", 0.6996, 0.5255, 0.992], ["O", 0.1311, 0.0073, 0.6275], ["O", 0.4239, 0.945, 0.8657], ["O", 0.3896, 0.2283, 0.7093], ["Al", 0.5343, 0.8905, 0.5377], ["O", 0.4133, 0.3861, 0.4702], ["Al", 0.3552, 0.1348, 0.6677], ["O", 0.4681, 0.6548, 0.8515], ["La", 0.5644, 0.9296, 0.641], ["O", 0.32, 0.1584, 0.8622], ["Al", 0.6546, 0.524, 0.7385], ["Al", 0.9649, 0.9054, 0.7053], ["O", 0.5054, 0.7579, 0.6827], ["O", 0.5693, 0.1708, 0.8584], ["Al", 0.1573, 0.6841, 0.6226], ["O", 0.2611, 0.7787, 0.6472], ["Al", 0.9043, 0.1325, 0.7707], ["O", 0.991, 0.9908, 0.9254], ["O", 0.9089, 0.4966, 0.5782], ["O", 0.2074, 0.9579, 0.5325], ["O", 0.8684, 0.428, 0.4875], ["O", 0.2179, 0.75, 0.505], ["O", 0.4057, 0.3488, 0.8839], ["O", 0.4246, 0.6263, 0.6173], ["La", 0.7858, 0.0205, 0.5477], ["O", 0.927, 0.5467, 0.8794], ["O", 0.7554, 0.3123, 0.8873], ["O", 0.555, 0.3845, 0.5348], ["O", 0.2875, 0.6067, 0.9381], ["O", 0.6082, 0.5738, 0.479], ["Al", 0.7054, 0.4457, 0.9043], ["Al", 0.7336, 0.0055, 0.8096], ["O", 0.7455, 0.119, 0.6078], ["O", 0.4161, 0.8368, 0.9763], ["La", 0.0359, 0.8103, 0.5304], ["O", 0.6624, 0.5006, 0.8564], ["Al", 0.1156, 0.0662, 0.9263], ["Al", 0.9472, 0.4405, 0.9253], ["O", 0.5903, 0.9921, 0.5704], ["O", 0.0518, 0.9014, 0.7972], ["O", 0.1313, 0.6206, 0.7475], ["O", 0.1209, 0.12, 0.779], ["O", 0.9255, 0.5063, 0.716], ["Al", 0.1804, 0.5504, 0.7048], ["La", 0.8191, 0.1261, 0.6715], ["O", 0.7503, 0.1373, 0.7825], ["Al", 0.1373, 0.0857, 0.5275], ["O", 0.8056, 0.5001, 0.9402], ["O", 0.5937, 0.9673, 0.7959], ["O", 0.5821, 0.4552, 0.9352], ["O", 0.0404, 0.5566, 0.5103], ["O", 0.4634, 0.1025, 0.6335], ["O", 0.093, 0.4862, 0.9333], ["La", 0.6441, 0.6068, 0.6397], ["La", 0.6258, 0.8067, 0.7484], ["O", 0.6663, 0.5976, 0.5664], ["La", 0.1951, 0.3175, 0.894], ["Al", 0.153, 0.5139, 0.5455], ["O", 0.1247, 0.4825, 0.8287], ["Al", 0.5821, 0.5312, 0.5303], ["Al", 0.44, 0.2384, 0.8473], ["La", 0.473, 0.6954, 0.9231], ["O", 0.1236, 0.1887, 0.957], ["O", 0.8928, 0.4102, 0.8048], ["O", 0.8922, 0.9112, 0.6584], ["Al", 0.0785, 0.0561, 0.8265], ["O", 0.8706, 0.8787, 0.4816], ["O", 0.4797, 0.2955, 0.7975], ["O", 0.5919, 0.6632, 0.9812], ["O", 0.8796, 0.8485, 0.9855], ["Al", 0.6241, 0.3547, 0.6704], ["O", 0.5732, 0.5813, 0.7783], ["Al", 0.9424, 0.6917, 0.876], ["Al", 0.14, 0.6319, 0.9307], ["O", 0.2219, 0.6263, 0.576], ["La", 0.9476, 0.4396, 0.6387], ["La", 0.3991, 0.4174, 0.7464], ["O", 0.6869, 0.7354, 0.8316], ["O", 0.9723, 0.7277, 0.8248], ["O", 0.2075, 0.202, 0.5037], ["Al", 0.2962, 0.0162, 0.8756], ["La", 0.6871, 0.3207, 0.8189], ["O", 0.453, 0.9735, 0.5042], ["La", 0.3277, 0.4038, 0.6334], ["O", 0.8716, 0.6687, 0.6522], ["O", 0.7273, 0.6412, 0.7176], ["O", 0.9965, 0.3442, 0.8808], ["Al", 0.4003, 0.4075, 0.525], ["O", 0.6573, 0.8172, 0.5218], ["La", 0.544, 0.1254, 0.743], ["Al", 0.9083, 0.7954, 0.6245], ["O", 0.849, 0.7949, 0.8976], ["O", 0.2381, 0.2152, 0.6477], ["O", 0.2401, 0.4237, 0.5156], ["Al", 0.1159, 0.1517, 0.6235], ["Al", 0.8763, 0.6463, 0.7062], ["O", 0.9313, 0.2612, 0.7414], ["Al", 0.3152, 0.8762, 0.5106], ["Al", 0.1805, 0.5844, 0.7956], ["Al", 0.7147, 0.8285, 0.8719], ["O", 0.5233, 0.2157, 0.9518], ["O", 0.1012, 0.133, 0.8767], ["O", 0.802, 0.8927, 0.7854], ["O", 0.736, 0.9784, 0.8628], ["Al", 0.4767, 0.3508, 0.9311], ["O", 0.6552, 0.2242, 0.693], ["O", 0.7299, 0.4052, 0.7527], ["O", 0.0062, 0.2184, 0.6531], ["O", 0.3047, 0.0021, 0.6886], ["O", 0.7689, 0.0136, 0.9444], ["O", 0.0483, 0.7678, 0.6046], ["O", 0.6301, 0.9704, 0.7068], ["Al", 0.9285, 0.8204, 0.7852], ["O", 0.5172, 0.3531, 0.6312], ["O", 0.3283, 0.5556, 0.7898], ["O", 0.3346, 0.8779, 0.4542], ["O", 0.0045, 0.0339, 0.5101], ["O", 0.9298, 0.0355, 0.7293], ["O", 0.7465, 0.4229, 0.6509], ["O", 0.1121, 0.8886, 0.7027], ["O", 0.4115, 0.8019, 0.55], ["Al", 0.2075, 0.2966, 0.5499], ["O", 0.2025, 0.4021, 0.7135], ["Al", 0.6025, 0.6145, 0.8305], ["O", 0.1857, 0.9459, 0.8481], ["Al", 0.8918, 0.5328, 0.5281], ["O", 0.0875, 0.7271, 0.89], ["Al", 0.7358, 0.736, 0.5602], ["O", 0.4287, 0.5566, 0.5367], ["O", 0.9238, 0.774, 0.7322], ["Al", 0.8757, 0.9047, 0.9353], ["O", 0.223, 0.7223, 0.8189], ["O", 0.0887, 0.6919, 0.9751], ["La", 0.126, 0.2243, 0.7187], ["O", 0.2507, 0.0008, 0.929], ["O", 0.3563, 0.3068, 0.5655], ["O", 0.9244, 0.3132, 0.9562], ["O", 0.1466, 0.4053, 0.5847], ["O", 0.1218, 0.1797, 0.5706], ["O", 0.3274, 0.5758, 0.6921], ["O", 0.6064, 0.8341, 0.9081], ["Al", 0.1132, 0.8063, 0.8404], ["Al", 0.8795, 0.4014, 0.7515], ["O", 0.7161, 0.1811, 0.5179], ["O", 0.6696, 0.7801, 0.6096], ["O", 0.1199, 0.572, 0.6553], ["Al", 0.373, 0.685, 0.8118], ["Al", 0.3831, 0.6913, 0.6646], ["La", 0.581, 0.0387, 0.9102], ["Al", 0.3719, 0.6634, 0.5676], ["La", 0.5627, 0.2106, 0.579], ["Al", 0.4572, 0.9395, 0.8128], ["O", 0.3821, 0.034, 0.7813], ["O", 0.5596, 0.4658, 0.7019], ["O", 0.8327, 0.668, 0.52], ["O", 0.375, 0.3671, 0.9729], ["Al", 0.2014, 0.9197, 0.6606], ["O", 0.932, 0.0981, 0.8239], ["La", 0.2366, 0.9255, 0.7594], ["O", 0.8571, 0.8304, 0.5741], ["Al", 0.9856, 0.451, 0.8423], ["La", 0.89, 0.1732, 0.8961], ["O", 0.4229, 0.8085, 0.7867]]}, "definitions": "The barrier for holes is the channel's valence edge less the insulator's, and that for electrons is the insulator's conduction edge less the channel's. By our own rule, the glass's valence edge passes over one filled level for every 20 anions, which in oxides usually puts it 0.2 to 0.7 eV under the highest, and with nitrogen can put it further. Its conduction edge passes over up to as many empty levels that are spread over fewer than ten atoms.", "run_times": ["r²SCAN and HSE06 on the channel's crystal in our DFT code (8 atoms): 279 s on 16 vCPUs (AMD EPYC).", "melt, quench and vibrations of the glass with PET-MAD, 6 runs (110 atoms): 1,191 to 2,491 s each on 4 vCPUs (AMD EPYC, Intel Xeon).", "r²SCAN relaxation of the glass in our DFT code, 6 runs (110 atoms): 117 to 290 s each on 16 vCPUs (AMD EPYC).", "levels of the glass in our DFT code, once with HSE06 and twice with dielectric-dependent PBE0, 6 runs (110 atoms): 220 to 383 s each on 16 vCPUs (AMD EPYC, Intel Xeon).", "melt and quench of the insulator on the channel with PET-MAD, 10 runs (250 atoms): 653 to 1,737 s each on 16 vCPUs (AMD EPYC, Intel Xeon).", "r²SCAN relaxation of the stack in our DFT code, 10 runs (250 atoms): 226 to 835 s each on 16 vCPUs (AMD EPYC, Intel Xeon)."]}